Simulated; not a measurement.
{"formula": "CsLiHgTe2", "space_group": "I-4m2", "property": "point defect", "of": {"defect": "Hg on Cs's site"}, "method": {"name": "HSE06 supercell at one k-point, with the atoms held where r²SCAN+rVV10 left them after a search in PBEsol, and corrected for its size", "program": "VASP 6.6.1, with our DFT code for the band gap and the permittivities, and pydefect 0.10.1 for the correction"}, "notes": ["Charges from +1 to −1 were calculated, in a supercell of 50 atoms whose images lie 10.7 Å apart. There, at one mean-value k-point, away from Γ, VASP relaxed 13 defect structures with PBEsol, and then, with r²SCAN+rVV10, the best at each charge that the defect held. A relaxation stops, often at its first step in the second functional, once it is predicted to gain under 4 meV more in the first or 8 meV in the second, and that gain is counted. One that runs out of steps may have up to 50 meV left. The size correction (after Kumagai and Oba) uses a static permittivity of 10.1 to 13.8 by axis.", "Only the nearest neighbours are listed, so longer bonds may be left out.", "The remaining notes are on the crystal's structure and ground state.", "Without spin–orbit coupling, a narrow gap in r²SCAN+rVV10 of a compound of Sb, Te, Hg or Tl can be too wide as well as too narrow.", "With spin–orbit coupling a gap in r²SCAN+rVV10 is usually too narrow, so it needn't be nearer the real one than the gap without."], "caution": "The crystal's structure or ground state is in some doubt; see the notes after the results.", "values": {"host_band_gap_eV": 1.5, "stable_charges": [1, -1], "transition_levels": [{"charges": "+1/-1", "above_valence_band_eV": 0.41, "below_conduction_band_eV": 1.09}]}, "structure": {"cell": {"a": 4.621, "c": 15.528}, "sites": [["Cs", "2a", 0, 0, 0], ["Li", "2c", 0, 0.5, 0.25], ["Hg", "2d", 0, 0.5, 0.75], ["Te", "4e", 0, 0, 0.3593]], "relaxed_in": "r²SCAN+rVV10", "starting_structure": "a guess, made by putting other elements into another crystal's structure, and relaxing or resizing it with learned potentials"}, "ground_state": {"method": "r²SCAN+rVV10", "program": "our DFT code", "energy_above_hull_meV_per_atom": 0, "magnetic_order": "none"}, "notes_on_the_results": {"notes": ["VASP then ran HSE06 on four of the defect's structures and on the perfect cell, with the atoms held. Those are the states that were stable in r²SCAN or might become so, and the hybrid hasn't tested any other charge. The valence-band top is the perfect cell's highest level, moved by r²SCAN's step from its k-point to the true top, and the gap of 1.5 eV is HSE06's by our DFT code. These values leave out spin–orbit coupling, which narrows the ground state's gap by 0.22 eV.", "As the Fermi level rises through the gap, the defect's charge goes from +1 to −1. (+1/−1) lies 0.41 eV above the valence-band top and 1.09 eV below the conduction-band bottom. It takes more than one electron at once (negative U), and there the charge 0 lies 0.19 eV higher.", "Counting from the valence-band top, the study from r²SCAN+rVV10's energies, in the same gap, has (+1/−1) at 0.34 eV.", "At a charge of +1, it has 4 Te at 2.88 to 3.33 Å, 2 Li at 3.36 Å, 2 Hg at 3.50 Å and 3 Cs at 4.80 Å, where Cs had 8 Te at 3.93 Å, 4 Li at 4.52 Å, 4 Hg at 4.52 Å and 4 Cs at 4.62 Å (of which 1 Cs is now 4.87 Å away, 2 Li are now 6.01 to 6.05 Å away, 2 Hg are now 5.74 to 6.03 Å away and 4 Te are now 4.99 to 5.14 Å away), and lies 1.7 Å off the site. At a charge of −1, it has 8 Te at 3.81 to 4.04 Å, 4 Hg at 4.40 to 4.63 Å, 4 Li at 4.41 to 4.63 Å and 4 Cs at 4.42 to 4.51 Å, where Cs had 8 Te at 3.93 Å, 4 Li at 4.52 Å, 4 Hg at 4.52 Å and 4 Cs at 4.62 Å.", "The remaining notes are on the crystal's structure and ground state.", "Learned potentials relaxed some other structures of this formula and put them higher, and DFT didn't calculate them, so one may still be lower."], "on_the_method": {"known_error": "This sort of defect wasn't checked systematically, but donors' levels deeper than 0.1 eV were 0.3 eV from measured ones on average, and anion vacancies' 0.5 eV."}}, "run_times": {"this_property": ["Our DFT code, r²SCAN single point, 2 runs (5 atoms): 5 s (75 k-points) and 7 s (243 k-points) on 4 vCPUs (Intel Xeon).", "Our DFT code, r²SCAN single point with band energies, 3 runs (5 atoms): from 9 s (75 k-points, bands at 3 k-points) to 16 s (75 k-points, bands at 54 k-points) on 4 vCPUs (Intel Xeon), summing to 36 s.", "Our DFT code, HSE06 single point (5 atoms, 147 k-points): 51 s on 16 vCPUs (Intel Xeon).", "Our DFT code, r²SCAN DFPT Γ-point phonons, permittivity and Born charges with their ground state (5 atoms, 147 k-points, 588-point k-mesh for the density and further k-points of its own for the field's response): 61 s on 16 vCPUs (Intel Xeon).", "pydefect, finite-size charge corrections, 17 runs: 1 to 4 s each on 4 vCPUs (AMD EPYC), summing to 47 s.", "Its runs, timed or not, include those on the perfect crystal, and the semilocal search for the defect's structures."]}}